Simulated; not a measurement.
{"formula": "Ba2GeO4", "space_group": "P2_1/c", "property": "surface energy and band edges", "of": {"face": "(0 1 1)", "termination": "2 O, with Ba at 0.21 Å beneath it as cut"}, "method": {"name": "r²SCAN on a slab, with HSE06 for the band edges that are marked so", "program": "dft", "known_error": "In our tests on ten faces, ionisation energies were on average 0.4 eV off in HSE06 and 0.8 in r²SCAN, and up to 1.1 and 1.7 too low (MgO), and seven faces' affinities 0.3 and 0.4 eV off on average, and up to 0.9 and 1.2; the surface energy is untested."}, "notes": ["The band edges are the crystal's own, and leave out the face's states in the gap.", "The slab is bare and stoichiometric. A learned potential (PET-OMat) chose its cut and starting positions, from which r²SCAN relaxed it, with its middle held. A reconstruction may have been missed.", "The remaining notes are on the crystal's structure and ground state.", "The gap in r²SCAN is typically 20 to 30% too narrow, by our tests."], "caution": "Some of these results are doubtful; see the notes after them.", "structure": {"cell": {"a": 6.01, "b": 7.61, "c": 11.832, "beta": 118.13}, "sites": [["Ba", "4e", 0.0355, -0.0012, 0.3028], ["Ba", "4e", 0.3192, 0.658, 0.5793], ["Ge", "4e", 0.336, 0.2209, 0.5805], ["O", "4e", 0.1459, 0.1805, 0.1399], ["O", "4e", 0.231, 0.1826, 0.9269], ["O", "4e", 0.299, 0.5074, 0.073], ["O", "4e", 0.3457, 0.7222, 0.3249]], "relaxed_in": "r²SCAN", "starting_structure": "a calculated one from the Alexandria database", "slab": {"atoms": 84, "thickness_A": 18.4, "surface_cell": {"a": 6.01, "b": 12.92, "gamma": 91.9}}}, "values": {"surface_energy_J_per_m2": 0.75, "ionisation_energy_eV": 5.23, "electron_affinity_eV": 0.35, "ionisation_energy_hse06_eV": 5.97, "electron_affinity_hse06_eV": 0.14, "gap_at_face_eV": 3.31, "filled_surface_states_above_valence_top_eV": 0.48, "empty_surface_states_below_conduction_bottom_eV": 1.09, "tensile_surface_stress_averaged_over_directions_N_per_m": 0.2, "outer_atoms_move_out_from_slab_middle_A": {"O": -0.2}}, "ground_state": {"method": "r²SCAN", "program": "dft", "energy_above_hull_meV_per_atom": 0, "magnetic_order": "none"}, "notes_on_the_results": {"notes": ["The lowest of the face's empty states lies only 1.44 eV under the vacuum level, and so may reach well outside the face.", "The cut breaks 20.6 Ba–O (2.67 to 3.06 Å) bonds per nm², besides 5.2 Ba–O (3.40 Å) contacts, for the two new faces together."]}, "run_times": {"this_property": ["The learned potential PET-OMat, first guess at the structure, which DFT may not use (28 atoms): 13 s on 4 vCPUs (AMD EPYC).", "The learned potential PET-OMat, screening and relaxations of candidate slabs, 3 runs (at most 128 atoms): from 3.4 min (1 face) to 18 min (14 faces) on 16 vCPUs (AMD EPYC), summing to 26 min.", "r²SCAN relaxation in a fixed cell, 6 runs (cell with vacuum): from 12 s (28 atoms, 9 k-points, 6 steps) to 91 s (84 atoms, 6 k-points, 6 steps) on 16 vCPUs, summing to 4.1 min.", "r²SCAN single point, 5 runs (28 atoms): from 26 s (32 k-points) to 46 s (12 k-points, cell with vacuum) on 4 vCPUs (Intel Xeon), summing to 2.7 min.", "r²SCAN single point, 7 runs (cell with vacuum): from 10 s (56 atoms, 4 k-points) to 31 s (84 atoms, 8 k-points) on 16 vCPUs, summing to 2.5 min.", "r²SCAN single point with band energies, 3 runs (cell with vacuum): from 64 s to 1.7 min (both of those: 84 atoms, 8 k-points, bands at 17 k-points) on 16 vCPUs, summing to 4.4 min.", "r²SCAN single point with band energies, 2 runs (28 atoms, bands at 1 k-point): 17 s (12 k-points) and 17 s (18 k-points) on 4 vCPUs (Intel Xeon).", "HSE06 single point with band energies (28 atoms, 12 k-points, bands at 1 k-point): 29 s on 16 vCPUs (AMD EPYC).", "HSE06 single point, 3 runs (cell with vacuum): from 14 s (28 atoms, 4 k-points) to 3.8 min (56 atoms, 4 k-points) on 16 vCPUs, summing to 4.7 min.", "Together these used 12 vCPU-hours.", "These runs were for 3 cuts of its faces together."]}}